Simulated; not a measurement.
{"formula": "NdPtSn", "space_group": "P-62m", "property": "optical response and colour of a metal", "method": {"name": "r²SCAN", "program": "our DFT code", "known_error": "In our tests on 21 metals, its reflectance near 633 nm missed the measured one by 4 percentage points in the median, but by 19 to 28 in copper, TiN and AuAl₂, and in an earlier test by 38 in VN."}, "notes": ["The spectrum is that of independent particles, without local fields or spin–orbit coupling. The free electrons' damping isn't calculated, but taken as 0.1 eV. The transitions between bands are smeared by 0.1 eV, and their lifetimes, which would smooth peaks and dips, are left out.", "A reflectance is a flat surface's at normal incidence, and the colour is that of its mirror reflection in daylight. They and ε are means over polarisations. The film is free-standing and has that mean ε, and the sunlight is AM1.5G. The sphere is far smaller than the wavelength, and a value for a range is a mean over photon energy. The dip is the lowest clear local minimum from 390 to 750 nm, and its place is only rough.", "The 4f electrons of Nd are held in the core, so every transition from or to them is missing.", "The lowest plasmon is taken as the first energy at which ε₁ rises through zero with an ε₂ under 2, or under 5 if that zero is sharp. The strongest peak of energy loss can lie far higher. Over 8 eV ε₁ often grazes zero, so the plasmon can be many eV wide, and another zero could have counted. Its energy hasn't been tested against measurement.", "The remaining notes are on the crystal's structure and ground state.", "Nd is calculated as trivalent, with its 4f electrons held in the core, so their moment and levels are left out. Its PAW file is pslibrary's, regenerated with an added f projector that was set by agreement with VASP.", "The ground state's values with spin–orbit coupling are our DFT code's without it, plus the changes that VASP finds in r²SCAN, since our DFT code can't add it with our PAW files that hold 4f electrons in the core."], "structure": {"cell": {"a": 7.605, "c": 4.13}, "sites": [["Nd", "3f", 0.4098, 0, 0], ["Pt", "1a", 0, 0, 0], ["Pt", "2d", "1/3", "2/3", 0.5], ["Sn", "3g", 0.7472, 0, 0.5]], "relaxed_in": "r²SCAN", "starting_structure": "a calculated one from the Materials Project"}, "values": {"unscreened_plasma_energy_of_free_electrons_eV": 2.53, "least_unscreened_plasma_energy_over_polarisations_eV": 2.01, "polarisation_of_plasmon_and_onset": "along c", "lowest_plasmon_eV": 13.76, "interband_onset_eV": null, "reflectance_percent": {"450 nm": 47, "550 nm": 51, "633 nm": 52, "650 nm": 52}, "permittivity_at_633_nm": {"ε1": 7.0, "ε2": 23}, "dip_in_reflectance": {"wavelength_nm": 500, "reflectance_percent": 43}, "interband_ε2": {"0.5 eV": 14, "0.75 eV": 11, "1 eV": 19, "1.25 eV": 27, "1.5 eV": 27, "2 eV": 24, "3 eV": 19, "5 eV": 9.2}, "colour_CIELAB": {"L*": 76, "a*": 4, "b*": 4, "C*": 6}, "sunlight_absorbed_by_an_opaque_piece_percent": 48, "daylight_through_a_10_nm_film_percent": 23, "width_of_hyperbolic_range_eV": 0.0, "absorption_of_a_small_sphere_in_water_um2_per_um3": {"400 to 700 nm": 11, "700 to 1350 nm": 3.2}, "mean_interband_ε2_from_800_to_2500_nm": 20}, "ground_state": {"method": "r²SCAN", "program": "our DFT code", "energy_above_hull_meV_per_atom": 0, "magnetic_order_without_4f_moments": "none"}, "notes_on_the_results": {"notes": ["The free electrons' plasma energy is 2.53 eV (2.0 across c and 3.3 along c). The plasmon is given for light polarised along c, where the crystal conducts best. That polarisation's ε₁ first rises through zero at 0.55 eV, but with an ε₂ of 21 that is too damped to count as a plasmon. The lowest zero that is sharp, or has little loss, is the plasmon at 13.76 eV.", "Up to 8 eV, the mean ε₂ of the transitions between bands has local peaks of 33 at 1.6 eV and 22 at 3.2 eV. For light polarised along c, the ε₂ of the transitions between bands is already over 1 at 0.3 eV, the lowest energy that is looked at, so no onset is given. A clear window, in which it stays under 1 just above the plasmon, is looked for only where the plasmon lies under 5 eV.", "At 633 nm, depending on the polarisation, it reflects 54% across c and 48% along c, a contrast of 6 points.", "Between 0.5 and 5 eV, a small sphere of it in water absorbs with its most prominent peak at 2.32 eV, where its cross-section for each volume is 14 μm² per μm³ and ε is 4.2 + 11i for the polarisation that absorbs most. By 5 eV that cross-section has risen further, to 56. The sphere's plasmon needs ε₁ near −3.5 and a small ε₂.", "From 3.97 eV to 4.37 eV, ε₁ is negative for one polarisation and positive for another, and that is the widest of several such stretches. But to count as hyperbolic it has to be larger in size than ε₂ in both, and no such range is 0.05 eV wide. Within that stretch it comes nearest at 4.04 eV, where ε is −3.8 + 12i across c and 0.62 + 11i along c."]}, "run_times": {"this_property": ["Our DFT code, r²SCAN single point with independent-particle optics (9 atoms, 396 k-points, 89 empty bands): 27 min on 4 vCPUs (AMD EPYC)."]}}